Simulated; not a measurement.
{"formula": "U3Fe4Ge4", "space_group": "Immm", "property": "magnetic ground state among collinear orders", "method": {"name": "r²SCAN", "program": "dft", "known_error": "On compounds of Ce, Yb and the actinides in our tests, it told rightly whether a magnet has a net moment or is an antiferromagnet in 29 of 41, and gave moments to 30 of 43 that have no magnetic order."}, "notes": ["The moments are spins alone, and a site's is that within a sphere whose radius is about 0.4 of its atom's shortest bond.", "A label such as U1 counts that element's sites, in the structure's order.", "The values with spin–orbit coupling rest on a further run, with no atom moved and the spins started along c. All the others leave it out.", "Moments that are too large can reverse the polarisation's sign, as they do in iron.", "r²SCAN puts the magnetic metals Cr, Fe and Co too low in energy beside many of their compounds, so one that has been made can seem unstable, most of all where that element is among its competing phases.", "A partly filled 5f shell has several states in r²SCAN, and a calculation can end in one that is up to 0.1 eV per atom above the lowest, with another gap and another ranking of the magnetic orders. In our tests, r²SCAN's volumes for metals with moments on uranium ran from 4% too small to 7% too large.", "The moments on uranium are the spins alone, without the orbital moment, which opposes the spin and is usually as large or larger. The real moments on uranium, and their order, may be quite different, and in many such metals they vanish.", "In our tests r²SCAN made most magnetic metals' net moments too large, a few by over half. A weak moment can be several times too large, and even a large one may not be real.", "DFT can miss strong correlation in the 5f bands of uranium, so the real states at the Fermi level may be quite different."], "caution": "Some of these results are doubtful; see the notes after them.", "structure": {"cell": {"a": 4.266, "b": 6.52, "c": 13.974}, "sites": [["U", "2a", 0, 0, 0], ["U", "4j", 0.5, 0, 0.3643], ["Fe", "8l", 0, 0.3129, 0.3294], ["Ge", "4h", 0, 0.192, 0.5], ["Ge", "4i", 0, 0, 0.2146]], "relaxed_in": "r²SCAN", "starting_structure": "a calculated one from the Materials Project"}, "values": {"magnetic_order": "ferrimagnetic", "kind_of_order_is_decided_in_this_method": true, "net_moment_μB_per_formula_unit": 2.34, "magnetisation_T": 0.14, "site_moments_μB": {"U1": -2.27, "U2": -2.28, "Fe": 2.69, "Ge1": 0.05}, "spin_polarisation_at_fermi_level_percent": -57, "with_spin_orbit": {"sizes_of_spin_moments_μB": {"U": 2.12, "Fe": 2.65}, "net_spin_moment_μB_per_formula_unit": 2.65}, "without_it_on_the_same_k_points": {"sizes_of_spin_moments_μB": {"U": 2.28, "Fe": 2.68}, "net_spin_moment_μB_per_formula_unit": 2.26}, "list_of_orders": [{"order": "the ground state's order (spins opposed in none of the Fe–Fe pairs at 2.51 Å, all of the Fe–U2 pairs at 2.94 Å, all at 2.95 Å and all of the Fe–U1 pairs at 3.43 Å)", "energy_meV_per_magnetic_atom": -28}, {"order": "spins opposed in none of the Fe–Fe pairs at 2.51 Å, all of the Fe–U2 pairs at 2.94 Å, all at 2.95 Å and half of the Fe–U1 pairs at 3.43 Å", "energy_meV_per_magnetic_atom": -22}, {"order": "spins opposed in none of the Fe–Fe pairs at 2.51 Å, all of the Fe–U2 pairs at 2.94 Å, all at 2.95 Å and none of the Fe–U1 pairs at 3.43 Å", "energy_meV_per_magnetic_atom": 0}, {"order": "spins opposed in all of the Fe–Fe pairs at 2.51 Å, half of the Fe–U2 pairs at 2.94 Å, half at 2.95 Å and half of the Fe–U1 pairs at 3.43 Å", "energy_meV_per_magnetic_atom": 126}]}, "ground_state": {"method": "r²SCAN", "program": "dft", "energy_above_hull_meV_per_atom": 8}, "notes_on_the_results": {"notes": ["By their coarse meshes of k-points, the list's energies can be several meV off.", "The polarisation is averaged over about 0.1 eV, and is negative since it favours the minority spin.", "Spins are parallel out to 2.44 Å, and opposed in all of the Fe–U2 pairs at 2.97 Å and in all at 2.99 Å.", "This is the lowest state found from 34 collinear starts. The list's distances and energies, per U or Fe atom, are from rougher runs with fewer k-points, on the structure relaxed from parallel spins. With the two compared states relaxed and with the full k-points, this state lies 36 meV per U or Fe atom below the state that parallel spins led to. Some spins of a parallel start turned over by themselves, so there is no relaxed parallel state to compare with. The list leaves out further states, from +28 up."]}}